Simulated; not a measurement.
{"material": "AlN with Mg on 16.7% of the cation sites and Ti on 16.7% of the cation sites, as a (0001) film at -3% biaxial strain", "wanted": "its permittivity, stiffness and piezoelectric constants", "series": ["AlN with n Mg on cation sites and n Ti on cation sites, in a cell of 48 formula units, as a film at -3% strain: the number n changes", "AlN with 8 Mg on cation sites and 8 Ti on cation sites, in a cell of 48 formula units, as a film: the strain changes", "AlN with 8 X on cation sites and 8 Ti on cation sites, in a cell of 48 formula units, as a film at -3% strain: the element X changes", "AlN with 8 Mg on cation sites and 8 X on cation sites, in a cell of 48 formula units, as a film at -3% strain: the element X changes"], "method": "Plane-wave PAW DFT in our DFT code, at 0 K, in a neutral periodic cell of 48 formula units, Al32Mg8Ti8N48, with a smooth cutoff centred at 570 eV (510 in HSE06). Structures were searched with the learned potential PET-MAD, and relaxed on the forces of r²SCAN+rVV10. The cations are in one fixed quasi-random arrangement. The film is a bulk cell with no surfaces, whose plane is held at this strain from the same composition's stress-free wurtzite phase (positive is tensile). Its height is free. Values in r²SCAN, PBEsol and LDA are each relaxed again in that functional, on its own lattice. Gaps are between the last filled and the first empty level on four k-points that include Γ, after a search for lower electronic states, and HSE06's are on the r²SCAN+rVV10 structures. Optical permittivities and Born charges are by perturbation theory, on k-points that our DFT code refines. The ions' harmonic response, the stiffness and the Berry phases are by finite differences on the k-point (¼, ¼, ¼).", "definitions": "Permittivities are relative and at fixed strain, stiffnesses are at fixed field, and piezoelectric constants are the proper ones. All are those of one domain, with no part from moving walls, hopping defects or a change of phase. Axis 3 is c, from a cation to the anion that it bonds along c, and the tensors are averaged about it. d33f = e33/C33 and e31f = e31 − e33·C13/C33 are a clamped film's, kt² = e33²/(e33² + ε₀·ε33·C33), and the sound speed is the longitudinal one at open circuit. Stiffnesses are the slopes of the stress in the strained state, and C13 is that of σ3. The effective polar frequency is that at which one vibration with all the Born charges' strength would give the ions' part of the permittivity. The shifts are means along axis 3, for a field or a strain along it, and linearity is tested only there. Coordinations are Hoppe's effective ones.", "known_errors": ["Mean errors of r²SCAN+rVV10 against measurements at room temperature, with marks that were set beforehand: undoped wurtzites' stiffness, 5% on 15 values (mark 10%); undoped wurtzites' piezoelectric constants, 17% on 6 values (mark 20%); undoped wurtzites' static permittivity, 8% on 5 values (mark 15%); AlScN's stiffness, 5% on 14 values (mark 10%) and 8% on 6 changes with doping (mark 50%); AlScN's piezoelectric constants e, 10% on 11 values (mark 20%) and 22% on 2 changes with doping (mark 50%); AlScN's piezoelectric constants d, 13% on 7 values (mark 30%); d33 in wurtzite alloys other than AlScN, 57% on 4 values (mark 30%), which misses; their gain in d33, 37% on 6 changes with doping (mark 50%); AlN alloys' coupling, 36% on 7 values (mark 30%) and 65% on 2 changes with doping (mark 50%), which misses; AlN alloys' sound speed, 6% on 5 values (mark 7%) and 20% on 3 changes with doping (mark 50%); AlN alloys' static permittivity, 19% on 8 values (mark 20%); wurtzites' optical permittivity, 12% on 11 values (mark 10%) and 37% on 5 changes with doping (mark 50%), which misses.", "For AlN and its alloys alone, the sizes were off by these amounts: static permittivity −35 to +15% (9 values); constants e −13 to +24% (14 values); constants d −22 to +28% (9 values); coupling −4 to +94% (7 values); stiffness −16 to +14% (19 values); optical permittivity −6 to −3% (3 values).", "Most alloys' measured values are films' or resonators', and laboratories differ by up to about half, so that error may not all be the method's. Strained films, GaN's piezoelectric constants and hosts other than AlN, GaN and ZnO weren't checked against measurements.", "Against denser k-meshes, in three alloys, the semilocal permittivities, stiffnesses and e33 moved by 0.2% at most, and the shears' e by under 2%.", "In 8 polar cells VASP, along our DFT code's patterns of shifts, differed on average by 12.6% in the ions' part of ε33, 1.2% in e33 and 0.3% in C33.", "In 12 nitride alloys, the standard deviation between two or three quasi-random arrangements was 0 to 8% in e33, 1 to 12% in d33f and 0 to 5% in ε33."], "phases": {"wurtzite": {"static_permittivity_33": {"r²SCAN+rVV10": 10.58, "r²SCAN": 10.62, "PBEsol": 11.39, "LDA": 11.15}, "static_permittivity_11": {"r²SCAN+rVV10": 8.99, "r²SCAN": 9.01, "PBEsol": 9.66, "LDA": 9.47}, "optical_permittivity_33": {"r²SCAN+rVV10": 5.21, "r²SCAN": 5.19, "PBEsol": 5.73, "LDA": 5.68}, "optical_permittivity_11": {"r²SCAN+rVV10": 4.93, "r²SCAN": 4.91, "PBEsol": 5.39, "LDA": 5.33}, "e33_C_per_m2": {"r²SCAN+rVV10": 1.1, "r²SCAN": 1.04, "PBEsol": 1.15, "LDA": 1.24}, "e31_C_per_m2": {"r²SCAN+rVV10": -0.72, "r²SCAN": -0.7, "PBEsol": -0.74, "LDA": -0.77}, "e15_C_per_m2": {"r²SCAN+rVV10": -0.45, "r²SCAN": -0.43, "PBEsol": -0.47, "LDA": -0.48}, "d33f_pm_per_V": {"r²SCAN+rVV10": 3.15, "r²SCAN": 2.99, "PBEsol": 3.56, "LDA": 3.68}, "e31f_C_per_m2": {"r²SCAN+rVV10": -1.12, "r²SCAN": -1.07, "PBEsol": -1.18, "LDA": -1.26}, "thickness_coupling_kt2_percent": {"r²SCAN+rVV10": 3.5, "r²SCAN": 3.2, "PBEsol": 3.9, "LDA": 4.4}, "C33_GPa": {"r²SCAN+rVV10": 348, "r²SCAN": 347, "PBEsol": 323, "LDA": 336}, "C11_GPa": {"r²SCAN+rVV10": 372, "r²SCAN": 371, "PBEsol": 344, "LDA": 360}, "C12_GPa": {"r²SCAN+rVV10": 171, "r²SCAN": 169, "PBEsol": 164, "LDA": 173}, "C13_GPa": {"r²SCAN+rVV10": 126, "r²SCAN": 123, "PBEsol": 124, "LDA": 132}, "C44_GPa": {"r²SCAN+rVV10": 85, "r²SCAN": 86, "PBEsol": 76, "LDA": 79}, "sound_speed_along_c_km_per_s": {"r²SCAN+rVV10": 10.24, "r²SCAN": 10.22, "PBEsol": 9.9, "LDA": 10.01}, "gap_eV": {"r²SCAN+rVV10": 1.7, "r²SCAN": 1.71, "PBEsol": 1.44, "LDA": 1.42, "HSE06": 2.61}, "lattice_constants_A": {"r²SCAN+rVV10": [3.09, 5.131], "r²SCAN": [3.094, 5.139], "PBEsol": [3.097, 5.14], "LDA": [3.073, 5.096]}, "what_explains_them_in_r²SCAN+rVV10": {"c_over_a": 1.661, "mean_u": 0.3754, "least_and_most_buckling_of_a_column_A": [0.52, 0.73], "volume_per_cation_site_A3": 21.22, "density_g_per_cm3": 3.446, "by_element": {"Al": {"coordination": 3.9, "bond_A": 1.87, "bader_charge_e": 2.5, "born_charge_11_33_e": [2.63, 2.75], "shift_against_N_pm_per_MV_per_cm": 0.21, "shift_against_N_pm_per_percent_of_strain": 0.69}, "Mg": {"coordination": 3.9, "bond_A": 2.016, "bader_charge_e": 1.69, "born_charge_11_33_e": [1.87, 2.02], "shift_against_N_pm_per_MV_per_cm": 0.24, "shift_against_N_pm_per_percent_of_strain": 1.12}, "Ti": {"coordination": 3.9, "bond_A": 1.899, "bader_charge_e": 2.02, "born_charge_11_33_e": [3.47, 3.61], "shift_against_N_pm_per_MV_per_cm": 0.23, "shift_against_N_pm_per_percent_of_strain": 1.39}, "N": {"coordination": 3.9, "bond_A": 1.892, "bader_charge_e": -2.29, "born_charge_11_33_e": [-2.64, -2.77]}}, "mean_stress_in_the_plane_GPa": -12.2, "effective_polar_frequency_11_33_per_cm": [660, 600], "ions'_part_of_the_permittivity_33": {"linear": 5.37, "between fields of ±1 MV/cm": 5.36}, "with_the_ions_clamped": {"e33_C_per_m2": -0.73, "C33_GPa": 457}, "ions'_part_of_e33_C_per_m2": {"linear": 1.82, "between strains of ±0.5%": 1.82}}}}, "changes": {"from": "AlN with Mg on 16.7% of the cation sites and Ti on 16.7% of the cation sites, as a (0001) film at 0% biaxial strain", "the wurtzite phase's static permittivity along c": {"r²SCAN+rVV10": -1.09, "r²SCAN": -1.06, "PBEsol": -1.21, "LDA": -1.21, "methods_agree_on_the_sign": "yes"}, "the wurtzite phase's e33, in C/m²": {"r²SCAN+rVV10": -0.8, "r²SCAN": -0.78, "PBEsol": -0.83, "LDA": -0.87, "methods_agree_on_the_sign": "yes"}, "the wurtzite phase's d33 with its plane clamped, in pm/V": {"r²SCAN+rVV10": -4.18, "r²SCAN": -3.99, "PBEsol": -4.88, "LDA": -5.07, "methods_agree_on_the_sign": "yes"}, "the wurtzite phase's thickness coupling kt², in %": {"r²SCAN+rVV10": -8.4, "r²SCAN": -7.7, "PBEsol": -9.1, "LDA": -10.0, "methods_agree_on_the_sign": "yes"}, "the wurtzite phase's C33, in GPa": {"r²SCAN+rVV10": 89, "r²SCAN": 86, "PBEsol": 88, "LDA": 95, "methods_agree_on_the_sign": "yes"}}, "r²SCAN+rVV10_structure_of_the_wurtzite_phase": {"cell_A": [[9.27, 0.0, 0.0], [0.0, 10.704, 0.0], [0.0, 0.0, 10.262]], "fractional_positions": {"Al": "0.9959 0.0023 0.9976; 0.1666 0.2459 0.0024; 0.0035 0.1627 0.2498; 0.9964 0.0034 0.5029; 0.1658 0.2485 0.5039; 0.0001 0.1670 0.7490; 0.1640 0.4127 0.7452; 0.9949 0.6690 0.2578; 0.1640 0.9237 0.2514; 0.9980 0.4985 0.5098; 0.9938 0.6673 0.7442; 0.1646 0.9211 0.7470; 0.3299 0.1646 0.2526; 0.5010 0.4112 0.2526; 0.5018 0.2466 0.5007; 0.3334 0.4984 0.0029; 0.5043 0.7506 0.9909; 0.5032 0.9241 0.2553; 0.5084 0.7558 0.5041; 0.5017 0.9143 0.7482; 0.8344 0.2451 0.9941; 0.6664 0.1621 0.2540; 0.6675 0.9999 0.5011; 0.8339 0.2452 0.5032; 0.6657 0.1654 0.7426; 0.8310 0.4141 0.7453; 0.6640 0.4994 0.9946; 0.8321 0.9225 0.2555; 0.6696 0.4989 0.5060; 0.8318 0.7551 0.5051; 0.6683 0.6671 0.7488; 0.8342 0.9205 0.7504", "Mg": "0.1677 0.4106 0.2535; 0.3389 0.9975 0.9986; 0.3372 0.0029 0.5001; 0.3355 0.1634 0.7451; 0.5028 0.4140 0.7481; 0.3356 0.6727 0.7519; 0.6674 0.9983 0.9964; 0.8264 0.7563 0.9959", "Ti": "0.9989 0.4979 0.9945; 0.1613 0.7540 0.9991; 0.1645 0.7540 0.5012; 0.5009 0.2492 0.0002; 0.3355 0.6693 0.2419; 0.3334 0.4966 0.5025; 0.8351 0.4121 0.2509; 0.6688 0.6680 0.2513", "N": "0.9975 0.9990 0.1865; 0.1643 0.2394 0.1835; 0.9993 0.1673 0.4352; 0.1613 0.4193 0.4498; 0.9996 0.0036 0.6851; 0.1547 0.2534 0.6848; 0.0019 0.1690 0.9367; 0.1687 0.4153 0.9384; 0.9915 0.5079 0.1849; 0.1582 0.7521 0.1940; 0.9949 0.6628 0.4416; 0.1514 0.9131 0.4336; 0.9974 0.5003 0.6933; 0.1518 0.7549 0.6830; 0.0042 0.6599 0.9295; 0.1561 0.9129 0.9341; 0.3333 0.9971 0.2029; 0.5020 0.2479 0.1942; 0.3316 0.1820 0.4334; 0.5083 0.4172 0.4359; 0.3326 0.9847 0.6941; 0.5113 0.2451 0.6764; 0.3343 0.1775 0.9455; 0.4971 0.4195 0.9507; 0.3442 0.5030 0.1896; 0.5044 0.7548 0.1845; 0.3400 0.6704 0.4330; 0.5137 0.9109 0.4342; 0.3218 0.4980 0.6803; 0.5132 0.7504 0.6810; 0.3300 0.6658 0.9581; 0.5030 0.9040 0.9279; 0.6686 0.0011 0.1974; 0.8340 0.2472 0.1843; 0.6704 0.1669 0.4364; 0.8356 0.4148 0.4392; 0.6695 0.9998 0.6849; 0.8351 0.2497 0.6869; 0.6687 0.1774 0.9286; 0.8304 0.4138 0.9363; 0.6673 0.4963 0.1864; 0.8332 0.7529 0.2014; 0.6707 0.6639 0.4378; 0.8354 0.9176 0.4407; 0.6795 0.5057 0.6840; 0.8332 0.7526 0.6881; 0.6581 0.6572 0.9339; 0.8450 0.9240 0.9277"}}, "run_times": ["one phase's search with PET-MAD, and its r²SCAN+rVV10 relaxations in our DFT code, 2 runs (96 atoms): 108 to 246 s each on 8 vCPUs (AMD EPYC).", "one phase's r²SCAN+rVV10 relaxations in our DFT code as a clamped film, with starts and steps from PET-MAD (96 atoms): 235 s on 8 vCPUs (Intel Xeon).", "r²SCAN+rVV10 relaxations and responses to fields and strains, for 1 phase, in our DFT code (96 atoms): 1,306 s on 16 vCPUs (Intel Xeon).", "the phases relaxed again in r²SCAN, in our DFT code, with steps from PET-MAD (96 atoms): 75 s on 8 vCPUs (Intel Xeon).", "r²SCAN relaxations and responses to fields and strains, for 1 phase, in our DFT code (96 atoms): 396 s on 16 vCPUs (AMD EPYC).", "the phases relaxed again in PBEsol, in our DFT code, with steps from PET-MAD (96 atoms): 63 s on 8 vCPUs (Intel Xeon).", "PBEsol relaxations and responses to fields and strains, for 1 phase, in our DFT code (96 atoms): 391 s on 16 vCPUs (Intel Xeon).", "the phases relaxed again in LDA, in our DFT code, with steps from PET-MAD (96 atoms): 80 s on 8 vCPUs (Intel Xeon).", "LDA relaxations and responses to fields and strains, for 1 phase, in our DFT code (96 atoms): 388 s on 16 vCPUs (Intel Xeon).", "HSE06 single points in our DFT code, with a search for lower electronic states (96 atoms): 280 s on 16 vCPUs (Intel Xeon)."]}